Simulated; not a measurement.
{"title": "an adsorbed NiI taking I from the terrace, and leaving as NiI₂, on Ni(111) with 1 I on the cell's terrace", "sort": "a metal adatom's uptake of a ligand, and its desorption", "process": "chemical etching, by neutral molecules or atoms in a vacuum, with no ions, light or solvent", "equation": "*NiI + *I → NiI₂(g)", "notation": "A star marks an atom or group that is bound to the metal, and (g) one molecule in the gas. The adatom is written with every ligand that touches it, whether or not that also touches the terrace.", "surface": "Ni(111), with one Ni adatom as *NiI, and 1 further I on the terrace in each cell (1.2 per nm²). A learned potential relaxed 240 arrangements, and DFT 3 of the lowest that have just those ligands on the adatom, a further I near it and a whole terrace. The lowest that kept those ligands and the terrace in DFT is used, and another form may be lower.", "series": [{"series": "A metal's adatom takes a ligand from the terrace and desorbs (the element that it takes: I; the atoms of that element that it already has: 1; its other ligands, which are O atoms: 0; the atoms of that element on the cell's terrace: 1)", "what_changes": "the metal and its face", "here": "Ni on Ni(111)"}, {"series": "A metal's adatom takes a ligand from the terrace and desorbs (the metal and its face: Ni on Ni(111); the atoms of that element that it already has: 1; its other ligands, which are O atoms: 0; the atoms of that element on the cell's terrace: 1)", "what_changes": "the element that it takes", "here": "I"}, {"series": "A metal's adatom takes a ligand from the terrace and desorbs (the metal and its face: Ni on Ni(111); the element that it takes: I; its other ligands, which are O atoms: 0; the atoms of that element on the cell's terrace: 1)", "what_changes": "the atoms of that element that it already has", "here": 1}, {"series": "A metal's adatom takes a ligand from the terrace and desorbs (the metal and its face: Ni on Ni(111); the element that it takes: I; the atoms of that element that it already has: 1; its other ligands, which are O atoms: 0)", "what_changes": "the atoms of that element on the cell's terrace", "here": 1}], "method": {"slab": "The slab was cut from the bulk crystal, with 4 atomic layers. The lowest 2 are held at the bulk's places. For this record DFT relaxed all but the 32 held atoms of the slab's 67 (Ni₆₅I₂), in a periodic cell of 9.80 by 9.80 Å at 120° (0.83 nm²) that is 20 Å high.", "dft": "Plane-wave PAW DFT, with a cutoff of 510 eV (around which the plane waves fade out), a 3×3 mesh of k-points shifted from Γ by 0.5 and 0.5 of a step, Gaussian smearing of 0.2 eV and a dipole correction. Each gas is one molecule in a box, at the same cutoff. Structures were converged on r²SCAN+rVV10's own forces, to 0.03 eV/Å unless a doubt says otherwise, by our optimiser, in which a learned potential only chooses the next point. Each energy is then a single point with a search for lower electronic states, magnetic ones included. That search keeps the metal's magnetic order.", "search": "Paths were searched with the potential PET-MAD (PET-MAD-S 1.6, learned from r²SCAN without spin), with D3(BJ) added. From 2 choices of reacting atoms it relaxed 94 poses with the bonds half made, tried to climb from 2 of them to saddles, and drove the bonds from 10 other starts, and found 10 paths, repeats included. The choices were of these sorts: with I pulled along the terrace; with I pulled off the terrace. 3 of the lowest paths were then tried in DFT. The record gives the lowest, preferring those without side reactions. Each saddle has a negative curvature in DFT, and was followed down on both sides. A lower path, or another reaction altogether, may exist. Beside those counts, a second search from 22 new starts, with another learned potential, offered DFT one further path. Lastly, a learned potential tried 249 hops, turns and uptakes, in search of a lower route, with any minima that the terrace's symmetry or an exchange of like atoms relates taken as one. That gave none.", "zero_point_terms": "They are harmonic, from the vibrations of 8 atoms at and around the reacting bonds, with all the others held.", "warnings": "The optimiser's points go through the program's interface for dynamics, which can warn of a trajectory's energy whenever the search jumps to an unrelated structure. A real change of electronic state at a given structure shows against its single point, and is then listed as a doubt."}, "known_errors": ["This sort of step hasn't been checked against measurements. In a related check of 14 measured bonds of H, O, Cl and I atoms to metals, r²SCAN+rVV10 overbound by a mean 12% (28% in the four with a halogen), where RPBE erred by 5%.", "In 25 such steps whose site and path were searched again, from other seeds and harder, the barrier moved by a mean 0.09 eV (16%). It fell by 0.1 to 0.2 eV in four, and rose by 0.1 to 0.5 eV in six. ", "Energies are electronic ones, extrapolated to no smearing, with no zero-point, thermal or entropy terms and no spin–orbit coupling. They hold for this slab and coverage, and the slab's size wasn't varied for this case.", "The adatom stands for one that a step edge, an ion or earlier etching has supplied, and the cost of making it isn't included. Real metals often etch through a thicker reacted layer, or as dimers and trimers, which weren't calculated."], "doubts": ["The leaving molecule has an open shell, for which semilocal DFT without spin–orbit coupling is less sure. That bears only on the energies to the gas."], "reacting_bonds": {"mechanism_searched": "The adatom binds one more I, which may also stay bound to the terrace. The path ends at the adsorbed NiI₂, if that has a minimum, and the desorption is then given only as an energy.", "bonds_to_form": ["Ni65–I67"], "bonds_free_to_break_or_stay": ["Ni64–I67", "Ni60–I67", "Ni59–I67"]}, "outcome": "One saddle was found on the path. The step's largest rise is from the path's end to the products apart. At the path's end the new ligand is on 3 terrace atoms.", "values": [{"quantity": "barrier", "definition": "The energy of the saddle less that of the surface before the step.", "eV": {"r²SCAN+rVV10": 0.13, "rev-vdW-DF2": 0.13, "RPBE": 0.12}, "agreement": "The slab's 2 methods with dispersion span 0.00 eV, or 0% of r²SCAN+rVV10's value.", "zero_point_term_to_add_eV": {"r²SCAN+rVV10": -0.01}}, {"quantity": "reverse barrier", "definition": "The energy of the saddle less that of the path's end.", "eV": {"r²SCAN+rVV10": 0.33, "rev-vdW-DF2": 0.42, "RPBE": 0.39}, "agreement": "The slab's 2 methods with dispersion span 0.09 eV, or 27% of r²SCAN+rVV10's value.", "zero_point_term_to_add_eV": {"r²SCAN+rVV10": -0.01}}, {"quantity": "largest rise", "definition": "Each method's own largest rise from one state to a later one, between the reactants and the products, among the states that it calculated. In r²SCAN+rVV10 it's from the path's end to the products apart.", "eV": {"r²SCAN+rVV10": 4.16, "rev-vdW-DF2": 4.08, "RPBE": 2.43}, "agreement": "The slab's 2 methods with dispersion span 0.08 eV, or 2% of r²SCAN+rVV10's value.", "zero_point_term_to_add_eV": {"r²SCAN+rVV10": -0.02}}, {"quantity": "reaction energy", "definition": "The energy of the products apart less that of the surface before the step. It's negative where the step releases energy. The surface after was relaxed from this path's end, and may not be in its lowest form.", "eV": {"r²SCAN+rVV10": 3.97, "rev-vdW-DF2": 3.79, "RPBE": 2.16}, "agreement": "The slab's 2 methods with dispersion agree on the sign, and span 0.18 eV, or 5% of r²SCAN+rVV10's value. RPBE, without dispersion, has the same sign as r²SCAN+rVV10.", "zero_point_term_to_add_eV": {"r²SCAN+rVV10": -0.02}}, {"quantity": "reaction energy before anything leaves", "definition": "The energy of the path's end less that of the surface before the step. The path's end may not be the adsorbed product's lowest form.", "eV": {"r²SCAN+rVV10": -0.19, "rev-vdW-DF2": -0.3, "RPBE": -0.27}, "zero_point_term_to_add_eV": {"r²SCAN+rVV10": 0.0}}, {"quantity": "desorption energy of what leaves", "definition": "The energy of the products apart less that of the path's end. It includes the surface's relaxation afterwards, and no barrier to it was searched for. The path's end may not be the adsorbed product's lowest form.", "eV": {"r²SCAN+rVV10": 4.16, "rev-vdW-DF2": 4.08, "RPBE": 2.43}, "agreement": "The slab's 2 methods with dispersion agree on the sign, and span 0.08 eV, or 2% of r²SCAN+rVV10's value. RPBE, without dispersion, has the same sign as r²SCAN+rVV10.", "zero_point_term_to_add_eV": {"r²SCAN+rVV10": -0.02}}], "rate_constants": {"about": "log₁₀ of rates in s⁻¹ over one saddle at one site, by harmonic transition-state theory. Each takes its method's energies, and r²SCAN+rVV10's quantum vibrations of the atoms that the zero-point terms cover, with those under 50 cm⁻¹ raised to that. The spread is that of the methods with dispersion. It isn't the whole error, since tunnelling, other paths, anharmonic motion and the other atoms' entropy are left out. None is given where a barrier is too low for the theory, or from a molecule that the method binds by under 3kT. They haven't been checked against measurements, and aren't rates of growth or etching.", "tables": [{"of": "From the surface before the step over the saddle. The products lie above this saddle, so the whole step can be far slower.", "rates": [{"celsius": 25, "log10_per_second": {"r²SCAN+rVV10": 10.2, "rev-vdW-DF2": 10.4, "RPBE": 10.5}, "spread_in_decades": 0.2}, {"celsius": 250, "log10_per_second": {"r²SCAN+rVV10": 11.2, "rev-vdW-DF2": 11.3, "RPBE": 11.3}, "spread_in_decades": 0.1}, {"celsius": 600, "log10_per_second": {"r²SCAN+rVV10": 11.7, "rev-vdW-DF2": 11.8, "RPBE": 11.8}, "spread_in_decades": 0.1}]}, {"of": "Backwards from the path's end over the saddle.", "rates": [{"celsius": 25, "log10_per_second": {"r²SCAN+rVV10": 7.3, "rev-vdW-DF2": 5.6, "RPBE": 6.2}, "spread_in_decades": 1.7}, {"celsius": 250, "log10_per_second": {"r²SCAN+rVV10": 9.6, "rev-vdW-DF2": 8.7, "RPBE": 9.0}, "spread_in_decades": 0.9}, {"celsius": 600, "log10_per_second": {"r²SCAN+rVV10": 10.9, "rev-vdW-DF2": 10.3, "RPBE": 10.5}, "spread_in_decades": 0.6}]}]}, "notes": ["A separate search found no form of the adsorbed product that lies more than 0.05 eV below the path's end in r²SCAN+rVV10."], "states": {"about": "All of these are r²SCAN+rVV10's, unless a key names another method. An atom's number is its place in the cell, and a bonded neighbour is any atom within about 1.3 times the sum of the covalent radii, which at a saddle can be a mere contact. Energies count from the surface before the step, with any arriving gas far away. An imaginary wavenumber is from DFT's curvature along a direction that the optimiser's model gave, so its size is a lower limit. Atoms' moments are Hirshfeld's. Where a molecule has no bound empty level, its LUMO is a state of its box. A d band's centre is taken from 10 eV below the Fermi level to 5 eV above. The dipole is the whole cell's, and is positive where its positive end is on top.", "in_order": [{"state": "the surface before the step", "is": "a minimum", "energy_eV": 0.0, "lengths_Å": {"Ni65–I67": 4.31, "Ni64–I67": 2.59, "Ni60–I67": 2.6, "Ni59–I67": 2.59}, "bonded_neighbours_Å": {"Ni59": "9 Ni at 2.41 to 2.53, I67 2.59", "Ni60": "9 Ni at 2.40 to 2.52, I67 2.60", "Ni64": "9 Ni at 2.40 to 2.53, I67 2.59", "Ni65": "Ni52 2.28, Ni53 2.29, Ni49 2.36, I66 2.57", "I67": "Ni64 2.59, Ni59 2.59, Ni60 2.60"}, "bader_charges_e": {"Ni59": 0.04, "Ni60": 0.04, "Ni64": 0.06, "Ni65": 0.21, "I67": -0.27}, "moments_muB": {"cell": 50.69, "Ni59": 0.7, "Ni60": 0.73, "Ni64": 0.72, "Ni65": 0.89, "I67": 0.08}, "work_function_eV": 4.44, "d_band_centres_from_the_fermi_level_eV": {"Ni59": -1.96, "Ni60": -1.96, "Ni64": -1.95, "Ni65": -1.59}, "cell's_moment_by_method_muB": {"r²SCAN+rVV10": 50.7, "rev-vdW-DF2": 41.4, "RPBE": 42.3}, "dipole_e_Å": 0.25}, {"state": "the path's start", "is": "a minimum", "energy_eV": 0.0, "lengths_Å": {"Ni65–I67": 4.31, "Ni64–I67": 2.59, "Ni60–I67": 2.6, "Ni59–I67": 2.59}}, {"state": "the saddle", "is": "a saddle", "energy_eV": 0.13, "lengths_Å": {"Ni65–I67": 3.37, "Ni64–I67": 2.59, "Ni60–I67": 2.64, "Ni59–I67": 2.61}, "angles_deg": {"Ni64–I67–Ni65": 49, "Ni60–I67–Ni65": 101, "Ni59–I67–Ni65": 100}, "imaginary_wavenumber_per_cm": 38, "bonded_neighbours_Å": {"Ni59": "9 Ni at 2.41 to 2.54, I67 2.61", "Ni60": "9 Ni at 2.41 to 2.51, I67 2.64", "Ni64": "10 Ni at 2.42 to 2.56, I67 2.59", "Ni65": "Ni52 2.23, Ni49 2.32, Ni64 2.56, I66 2.59", "I67": "Ni64 2.59, Ni59 2.61, Ni60 2.64"}, "bader_charges_e": {"Ni59": 0.03, "Ni60": 0.04, "Ni64": 0.03, "Ni65": 0.26, "I67": -0.29}, "moments_muB": {"cell": 50.86, "Ni59": 0.71, "Ni60": 0.74, "Ni64": 0.68, "Ni65": 1.02, "I67": 0.07}, "work_function_eV": 4.42, "dipole_e_Å": 0.26, "other_bonds_since_the_reactants": "Ni53–Ni65 parted"}, {"state": "the path's end", "is": "a minimum", "energy_eV": -0.19, "lengths_Å": {"Ni65–I67": 2.48, "Ni64–I67": 2.8, "Ni60–I67": 2.74, "Ni59–I67": 2.63}, "bonded_neighbours_Å": {"Ni59": "9 Ni at 2.43 to 2.52, I67 2.63", "Ni60": "9 Ni at 2.42 to 2.50, I67 2.74", "Ni64": "10 Ni at 2.39 to 2.52, I67 2.80", "Ni65": "Ni63 2.36, Ni64 2.39, Ni52 2.40, I67 2.48, I66 2.48", "I67": "Ni65 2.48, Ni59 2.63, Ni60 2.74, Ni64 2.80"}, "bader_charges_e": {"Ni59": 0.03, "Ni60": 0.02, "Ni64": 0.0, "Ni65": 0.19, "I67": -0.26}, "moments_muB": {"cell": 50.52, "Ni59": 0.69, "Ni60": 0.74, "Ni64": 0.7, "Ni65": 0.56, "I67": 0.05}, "work_function_eV": 4.47, "dipole_e_Å": 0.24, "other_bonds_since_the_reactants": "Ni63–Ni65 and Ni64–Ni65 formed, and Ni49–Ni65 and Ni53–Ni65 parted"}, {"state": "the surface after the step", "is": "a minimum", "bonded_neighbours_Å": {"Ni59": "9 Ni at 2.44 to 2.45", "Ni60": "9 Ni at 2.44 to 2.45", "Ni64": "9 Ni at 2.44 to 2.45"}, "bader_charges_e": {"Ni59": -0.03, "Ni60": -0.03, "Ni64": -0.03}, "moments_muB": {"cell": 50.64, "Ni59": 0.81, "Ni60": 0.81, "Ni64": 0.81}, "work_function_eV": 4.99, "cell's_moment_by_method_muB": {"r²SCAN+rVV10": 50.6, "rev-vdW-DF2": 41.1, "RPBE": 41.9}, "dipole_e_Å": 0.0}, {"state": "the leaving gas", "is": "a molecule of NiI₂", "lengths_Å": {"Ni65–I67": 2.36}, "bonded_neighbours_Å": {"Ni65": "I66 2.36, I67 2.36", "I67": "Ni65 2.36"}, "bader_charges_e": {"Ni65": 0.65, "I67": -0.33}, "moments_muB": {"molecule": 2.0, "Ni65": 1.46, "I66": 0.27, "I67": 0.27}, "homo_lumo_gap_eV": {"r²SCAN+rVV10": 1.61}}]}, "structures": {"about": "Positions in Å of the reacting groups and the atoms that hold them, with the vacuum along +z. The minima and saddles are r²SCAN+rVV10's. The slab is periodic in its plane, so two bonded atoms may be printed a cell apart.", "the path's start": "Ni49 0.00 5.68 11.98; Ni51 2.45 1.40 12.04; Ni52 1.20 3.53 11.92; Ni53 2.47 5.67 11.95; Ni56 3.69 3.55 12.03; Ni59 -2.45 1.36 12.02; Ni60 -3.69 3.56 12.01; Ni63 0.01 1.38 11.95; Ni64 -1.20 3.56 12.03; Ni65 1.32 4.86 13.76; I66 2.70 2.78 14.36; I67 -2.45 2.81 14.16", "the saddle": "Ni49 0.00 5.72 11.96; Ni51 2.45 1.39 12.04; Ni52 1.24 3.50 11.85; Ni53 2.43 5.66 12.00; Ni56 3.70 3.55 12.03; Ni59 -2.44 1.37 12.02; Ni60 -3.68 3.56 12.02; Ni63 0.01 1.37 11.95; Ni64 -1.17 3.58 12.05; Ni65 0.55 4.39 13.78; I66 2.56 2.86 14.34; I67 -2.39 2.81 14.20", "the path's end": "Ni49 0.01 5.68 11.98; Ni51 2.46 1.38 12.02; Ni52 1.22 3.57 11.96; Ni53 2.46 5.68 11.96; Ni56 3.68 3.55 12.03; Ni59 -2.45 1.38 12.02; Ni60 -3.67 3.55 12.03; Ni63 0.01 1.39 11.96; Ni64 -1.21 3.57 11.96; Ni65 0.00 2.79 13.87; I66 2.44 2.69 14.31; I67 -2.43 2.69 14.31"}, "run_times": ["search for an adatom's site with the learned potential PET-MAD and D3(BJ), 2 runs (67 atoms): 275 to 302 s each on 16 vCPUs (AMD EPYC).", "r²SCAN+rVV10 relaxation, with the learned potential PET-MAD choosing the steps, 8 runs (64 to 67 atoms): 481 to 1,058 s each on 16 vCPUs (AMD EPYC, AMD EPYC 9755, Intel Xeon, Intel Xeon 6975P-C).", "r²SCAN+rVV10 single point, with a search for lower electronic states, 11 runs (64 to 67 atoms): 304 to 632 s each on 16 vCPUs (AMD EPYC, AMD EPYC 9755, Intel Xeon, Intel Xeon 6975P-C).", "r²SCAN+rVV10 relaxations of a molecule in the DFT code, from several shapes and spins (3 atoms): 1,931 s on 8 vCPUs (Intel Xeon).", "search for the step's paths with the learned potential PET-MAD and D3(BJ) (67 atoms): 499 s on 16 vCPUs (AMD EPYC).", "starts for a second search with the learned potential PET-MAD and D3(BJ) (67 atoms): 275 s on 8 vCPUs (AMD EPYC).", "searches for saddles and their ends with a learned potential, and not DFT, 6 runs (67 atoms): 4 to 56 s each on one shared H100.", "single points on a second search's paths with the learned potential PET-MAD and D3(BJ) (67 atoms): 23 s on 4 vCPUs (Intel Xeon).", "r²SCAN+rVV10 search for saddles and their ends in the DFT code, with the learned potential PET-MAD choosing the steps (67 atoms): 13,446 s on 16 vCPUs (Intel Xeon).", "r²SCAN+rVV10 relaxation of a molecule in the DFT code, with the learned potential PET-MAD choosing the steps, 2 runs (3 atoms): 48 to 231 s each on 8 vCPUs (AMD EPYC, AMD EPYC 9755).", "r²SCAN+rVV10 single point of a molecule in the DFT code, with a search for lower electronic states, 2 runs (3 atoms): 90 to 525 s each on 8 vCPUs (AMD EPYC 9755, Intel Xeon).", "rev-vdW-DF2 single point of a molecule in the DFT code, with a search for lower electronic states (3 atoms): 110 s on 8 vCPUs (AMD EPYC 9755).", "RPBE single point of a molecule in the DFT code, with a search for lower electronic states (3 atoms): 52 s on 8 vCPUs (AMD EPYC 9755).", "rev-vdW-DF2 single point, with a search for lower electronic states, 2 runs (67 atoms): 270 to 409 s each on 16 vCPUs (Intel Xeon, Intel Xeon 6975P-C).", "RPBE single point, with a search for lower electronic states, 2 runs (67 atoms): 201 to 213 s each on 16 vCPUs (AMD EPYC 9755, Intel Xeon 6975P-C).", "rev-vdW-DF2 single points on 3 structures in the DFT code, with a search for lower electronic states (67 atoms): 716 s on 16 vCPUs (AMD EPYC 9755).", "RPBE single points on 3 structures in the DFT code, with a search for lower electronic states (67 atoms): 393 s on 16 vCPUs (AMD EPYC).", "r²SCAN+rVV10 force constants by finite differences in the DFT code, 4 runs (64 to 67 atoms): 1,550 to 3,688 s each on 16 vCPUs (AMD EPYC, Intel Xeon Platinum 8488C).", "r²SCAN+rVV10 force constants by finite differences in the DFT code (3 atoms): 277 s on 8 vCPUs (AMD EPYC 9755).", "relaxations with a learned potential, and not DFT (67 atoms): 1 s on one shared H100."]}